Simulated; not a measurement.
{"formula": "FeP3O9", "space_group": "P-1", "property": "altermagnetism and spin splitting", "method": {"name": "r²SCAN+U (U = 2.5 eV on Fe)", "program": "dft", "known_error": "Its classing of a given order agreed with a second analysis for all 137 antiferromagnets in our tests, so it is as sure as the calculated order and structure."}, "notes": ["The remaining notes are on the crystal's structure and ground state.", "In our tests on oxides, the gap in r²SCAN with a U missed measured ones by 0.5 eV on average, and was about as often too wide as too narrow.", "r²SCAN+U can choose the wrong magnetic order, or give one to a crystal that really has none."], "caution": "The crystal's structure or ground state is in some doubt; see the notes after the results.", "structure": {"cell": {"a": 6.937, "b": 7.293, "c": 6.508, "alpha": 86.78, "beta": 90.64, "gamma": 74.24}, "sites": [["Fe", "2i", 0.0992, 0.1376, 0.1472], ["P", "2i", 0.0175, 0.2277, 0.6478], ["P", "2i", 0.2416, 0.4526, 0.8706], ["P", "2i", 0.4029, 0.7596, 0.3349], ["O", "2i", 0.0628, 0.0806, 0.8306], ["O", "2i", 0.088, 0.1533, 0.4463], ["O", "2i", 0.1114, 0.3965, 0.6907], ["O", "2i", 0.2131, 0.6693, 0.3643], ["O", "2i", 0.1638, 0.6622, 0.8904], ["O", "2i", 0.2373, 0.325, 0.058], ["O", "2i", 0.3344, 0.9258, 0.1767], ["O", "2i", 0.4965, 0.7767, 0.5308], ["O", "2i", 0.4593, 0.4132, 0.7898]], "relaxed_in": "r²SCAN+U (U = 2.5 eV on Fe)", "starting_structure": "a calculated one from the Materials Project"}, "values": {"is_altermagnet": false, "largest_spin_moment_within_a_sphere_μB": 4.01}, "ground_state": {"method": "r²SCAN+U", "program": "dft", "energy_above_hull_meV_per_atom": 59, "magnetic_order": "antiferromagnetic"}, "notes_on_the_results": {"notes": ["In the calculated order, spins are opposed in all of the Fe–Fe pairs at 3.39 Å. The real crystal's pattern can be another.", "It isn't an altermagnet, since a translation takes one spin's atoms to the other's, which makes the two spins' bands the same at every k-point. None of the orders that were searched is one.", "The remaining notes are on the crystal's structure and ground state.", "The crystal's relaxation moved far from the starting structure.", "The crystal lies 59 meV per atom above another structure of this formula, a measured one (COD 1520966) in space group Cc."]}}